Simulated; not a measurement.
{"formula": "Rb2LiPaTe4", "space_group": "P2/m", "property": "Bader charges", "method": {"name": "r²SCAN+rVV10, with Bader's analysis of the density", "program": "our DFT code", "known_error": "In our tests on over 100 crystals, our DFT code's and VASP's mean charges of an element differed by 0.01 e in the median, and by about 0.3 e at most, in perchlorates, where our DFT code's match a calculation with all the electrons."}, "notes": ["A Bader charge is not an oxidation state: in a salt it's usually smaller, and in an alloy it also counts how the atoms share the space.", "Our own script averages the atoms' charges, and gives any maximum of the density on a bond between two like atoms of a non-metal or metalloid to those atoms.", "The values leave out spin–orbit coupling.", "The remaining notes are on the crystal's structure and ground state.", "Few compounds of Pa have been made, so a missing competing phase is likelier than usual.", "Without spin–orbit coupling, a narrow gap in r²SCAN+rVV10 of a compound of Sb, Te, Hg or Tl can be too wide as well as too narrow.", "With spin–orbit coupling a gap in r²SCAN+rVV10 is usually too narrow, so it needn't be nearer the real one than the gap without."], "values": {"mean_charges_e": {"Rb": 0.77, "Li": 0.91, "Pa": 1.93, "Te": -1.1}, "mean_basin_volumes_Å3": {"Rb": 29.9, "Li": 4.5, "Pa": 22.5, "Te": 50.7}}, "structure": {"cell": {"a": 7.607, "b": 4.568, "c": 8.72, "beta": 107.26}, "sites": [["Rb", "1a", 0, 0, 0], ["Rb", "1e", 0.5, 0.5, 0], ["Li", "1f", 0, 0.5, 0.5], ["Pa", "1g", 0.5, 0, 0.5], ["Te", "2m", 0.2459, 0, 0.6949], ["Te", "2n", 0.2715, 0.5, 0.3039]], "relaxed_in": "r²SCAN+rVV10", "starting_structure": "a calculated one from the Alexandria database"}, "ground_state": {"method": "r²SCAN+rVV10", "program": "our DFT code", "energy_above_hull_meV_per_atom": 40, "magnetic_order": "none"}, "run_times": {"this_property": ["Our DFT code, r²SCAN+rVV10 single point with Bader charges (8 atoms, 140 k-points): 50 s on 4 vCPUs (Intel Xeon)."]}}